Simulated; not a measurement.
{"series": "on several surfaces: first ZrBr₄ binds at X–H and loses Br as HBr; and in this step H₂O replaces the grafted group's Br with OH, releasing HBr", "what_changes": "the surface", "about": "These values are gathered from the members' own records, and the series may have further members that aren't given here. A pair of members is compared in the methods that have both. The methods disagree on it if two put it in opposite orders, each by more than any stated margin, and it's otherwise too close to tell if one is within that margin. Signs are counted likewise. A percentage is null where the mean size is within the margin. Agreement between methods doesn't show that they're right.", "quantities": [{"quantity": "the largest rise on the whole way from the reactants to the products, any desorption included, in eV", "methods_and_checks": ["Plane-wave PAW DFT on slabs in VASP 6.6.1, with no zero-point terms. A learned potential proposed the structures, r²SCAN+rVV10 converged them, and any other method is a single point on those. This sort of step missed our check against measurements. Against 4 measured apparent activation energies, of silanes with silica's OH and of water with Al–CH₃, with zero-point terms added, r²SCAN+rVV10 was off by 0.27 eV on average (31% of their mean size), and too low in 2. On the same structures the error was 0.26 eV (30%) in HSE06-D3(BJ), 0.28 eV (33%) in rev-vdW-DF2, 0.48 eV (56%) in RPBE. Of 5 differences over 0.3 eV between those cases, r²SCAN+rVV10 had the right sign in 3, and was off by 0.45 eV (55%) on average. One reference was measured in supercritical CO₂, and one is our slope through two measured rates. No barrier of a metal precursor, or on a nitride, was checked. As a rough test of energies, one molecule's ligand exchanges in r²SCAN+rVV10 released this share of a whole cycle's measured heat, which includes the film's condensation: 72% for Al₂O₃. These checks, and any counts of repeated searches, are from calculations in our DFT code, another code. On our DFT code's structures for 81 cases, VASP's barriers and energies differed from that code's by a mean 0.016 eV in r²SCAN+rVV10 (1.4% of their mean size), by 0.009 eV or less in HSE06-D3(BJ) and RPBE (under 1%), and by 0.031 eV in rev-vdW-DF2 (3%). In the 38 quickest of 64 cases that were repeated whole, r²SCAN+rVV10's values differed by a median 0.013 eV (1%). But three of those searches ended with another path or site, and had values up to fourfold, or 1.5 eV, apart. RPBE has no dispersion term, so can put a state that dispersion binds, as it does a large adsorbed molecule, far too high. The methods' agreement is therefore also counted without it."], "members": [{"member": "hydroxylated monoclinic ZrO₂(-111), with 4.5 bridging OH per nm²", "note": "No saddle was found. Its own record lists a doubt. It counts from the gas bound at another site. Its largest rise ends at a product far above its lowest.", "r²SCAN+rVV10": 2.54, "HSE06-D3(BJ)": 2.78, "rev-vdW-DF2": 2.32, "RPBE": 1.68}, {"member": "α-cristobalite SiO₂(101) with 4.9 single silanols per nm²", "note": "Its own record lists a doubt.", "r²SCAN+rVV10": 1.35, "HSE06-D3(BJ)": 1.37, "rev-vdW-DF2": 1.25, "RPBE": 1.16}], "agreement": {"margin": 0.03, "all methods but RPBE": {"on_each_member's_sign": {"agree": 2, "disagree": 0}, "on_each_pair's_order": {"agree": 1, "disagree": 0}}, "all methods": {"on_each_member's_sign": {"agree": 2, "disagree": 0}, "on_each_pair's_order": {"agree": 1, "disagree": 0}}, "HSE06-D3(BJ) against r²SCAN+rVV10": {"on_each_member's_sign": {"agree": 2, "disagree": 0}, "on_each_pair's_order": {"agree": 1, "disagree": 0}, "mean_difference": 0.13, "mean_absolute_difference_as_percent_of_the_mean_size": 6.7, "mean_absolute_difference_in_changes_between_members_as_percent_of_their_mean_size": 18.5}, "rev-vdW-DF2 against r²SCAN+rVV10": {"on_each_member's_sign": {"agree": 2, "disagree": 0}, "on_each_pair's_order": {"agree": 1, "disagree": 0}, "mean_difference": -0.16, "mean_absolute_difference_as_percent_of_the_mean_size": 8.2, "mean_absolute_difference_in_changes_between_members_as_percent_of_their_mean_size": 10.1}, "RPBE against r²SCAN+rVV10": {"on_each_member's_sign": {"agree": 2, "disagree": 0}, "on_each_pair's_order": {"agree": 1, "disagree": 0}, "mean_difference": -0.525, "mean_absolute_difference_as_percent_of_the_mean_size": 27.0, "mean_absolute_difference_in_changes_between_members_as_percent_of_their_mean_size": 56.3}}}, {"quantity": "the adsorption energy, in eV", "methods_and_checks": ["Plane-wave PAW DFT on slabs in VASP 6.6.1, with no zero-point terms. A learned potential proposed the structures, r²SCAN+rVV10 converged them, and any other method is a single point on those. This sort of step missed our check against measurements. Against 4 measured apparent activation energies, of silanes with silica's OH and of water with Al–CH₃, with zero-point terms added, r²SCAN+rVV10 was off by 0.27 eV on average (31% of their mean size), and too low in 2. On the same structures the error was 0.26 eV (30%) in HSE06-D3(BJ), 0.28 eV (33%) in rev-vdW-DF2, 0.48 eV (56%) in RPBE. Of 5 differences over 0.3 eV between those cases, r²SCAN+rVV10 had the right sign in 3, and was off by 0.45 eV (55%) on average. One reference was measured in supercritical CO₂, and one is our slope through two measured rates. No barrier of a metal precursor, or on a nitride, was checked. As a rough test of energies, one molecule's ligand exchanges in r²SCAN+rVV10 released this share of a whole cycle's measured heat, which includes the film's condensation: 72% for Al₂O₃. These checks, and any counts of repeated searches, are from calculations in our DFT code, another code. On our DFT code's structures for 81 cases, VASP's barriers and energies differed from that code's by a mean 0.016 eV in r²SCAN+rVV10 (1.4% of their mean size), by 0.009 eV or less in HSE06-D3(BJ) and RPBE (under 1%), and by 0.031 eV in rev-vdW-DF2 (3%). In the 38 quickest of 64 cases that were repeated whole, r²SCAN+rVV10's values differed by a median 0.013 eV (1%). But three of those searches ended with another path or site, and had values up to fourfold, or 1.5 eV, apart. RPBE has no dispersion term, so can put a state that dispersion binds, as it does a large adsorbed molecule, far too high. The methods' agreement is therefore also counted without it."], "members": [{"member": "hydroxylated monoclinic ZrO₂(-111), with 4.5 bridging OH per nm²", "note": "Its own record lists a doubt. In its adsorbed state a bond of the surface's own has already changed. Its largest rise ends at a product far above its lowest.", "r²SCAN+rVV10": -1.41, "HSE06-D3(BJ)": -1.43, "rev-vdW-DF2": -1.3, "RPBE": -0.88}, {"member": "α-cristobalite SiO₂(101) with 4.9 single silanols per nm²", "note": "Its own record lists a doubt.", "r²SCAN+rVV10": -1.02, "HSE06-D3(BJ)": -0.9, "rev-vdW-DF2": -0.91, "RPBE": -0.5}], "agreement": {"margin": 0.03, "all methods but RPBE": {"on_each_member's_sign": {"agree": 2, "disagree": 0}, "on_each_pair's_order": {"agree": 1, "disagree": 0}}, "all methods": {"on_each_member's_sign": {"agree": 2, "disagree": 0}, "on_each_pair's_order": {"agree": 1, "disagree": 0}}, "HSE06-D3(BJ) against r²SCAN+rVV10": {"on_each_member's_sign": {"agree": 2, "disagree": 0}, "on_each_pair's_order": {"agree": 1, "disagree": 0}, "mean_difference": 0.05, "mean_absolute_difference_as_percent_of_the_mean_size": 5.8, "mean_absolute_difference_in_changes_between_members_as_percent_of_their_mean_size": 35.9}, "rev-vdW-DF2 against r²SCAN+rVV10": {"on_each_member's_sign": {"agree": 2, "disagree": 0}, "on_each_pair's_order": {"agree": 1, "disagree": 0}, "mean_difference": 0.11, "mean_absolute_difference_as_percent_of_the_mean_size": 9.1, "mean_absolute_difference_in_changes_between_members_as_percent_of_their_mean_size": 0.0}, "RPBE against r²SCAN+rVV10": {"on_each_member's_sign": {"agree": 2, "disagree": 0}, "on_each_pair's_order": {"agree": 1, "disagree": 0}, "mean_difference": 0.525, "mean_absolute_difference_as_percent_of_the_mean_size": 43.2, "mean_absolute_difference_in_changes_between_members_as_percent_of_their_mean_size": 2.6}}}, {"quantity": "the reaction energy, in eV", "methods_and_checks": ["Plane-wave PAW DFT on slabs in VASP 6.6.1, with no zero-point terms. A learned potential proposed the structures, r²SCAN+rVV10 converged them, and any other method is a single point on those. This sort of step missed our check against measurements. Against 4 measured apparent activation energies, of silanes with silica's OH and of water with Al–CH₃, with zero-point terms added, r²SCAN+rVV10 was off by 0.27 eV on average (31% of their mean size), and too low in 2. On the same structures the error was 0.26 eV (30%) in HSE06-D3(BJ), 0.28 eV (33%) in rev-vdW-DF2, 0.48 eV (56%) in RPBE. Of 5 differences over 0.3 eV between those cases, r²SCAN+rVV10 had the right sign in 3, and was off by 0.45 eV (55%) on average. One reference was measured in supercritical CO₂, and one is our slope through two measured rates. No barrier of a metal precursor, or on a nitride, was checked. As a rough test of energies, one molecule's ligand exchanges in r²SCAN+rVV10 released this share of a whole cycle's measured heat, which includes the film's condensation: 72% for Al₂O₃. These checks, and any counts of repeated searches, are from calculations in our DFT code, another code. On our DFT code's structures for 81 cases, VASP's barriers and energies differed from that code's by a mean 0.016 eV in r²SCAN+rVV10 (1.4% of their mean size), by 0.009 eV or less in HSE06-D3(BJ) and RPBE (under 1%), and by 0.031 eV in rev-vdW-DF2 (3%). In the 38 quickest of 64 cases that were repeated whole, r²SCAN+rVV10's values differed by a median 0.013 eV (1%). But three of those searches ended with another path or site, and had values up to fourfold, or 1.5 eV, apart. RPBE has no dispersion term, so can put a state that dispersion binds, as it does a large adsorbed molecule, far too high. The methods' agreement is therefore also counted without it."], "members": [{"member": "hydroxylated monoclinic ZrO₂(-111), with 4.5 bridging OH per nm²", "note": "Its own record lists a doubt. Its largest rise ends at a product far above its lowest.", "r²SCAN+rVV10": 0.05, "HSE06-D3(BJ)": 0.23, "rev-vdW-DF2": 0.08, "RPBE": -0.07}, {"member": "α-cristobalite SiO₂(101) with 4.9 single silanols per nm²", "note": "Its own record lists a doubt.", "r²SCAN+rVV10": 0.26, "HSE06-D3(BJ)": 0.35, "rev-vdW-DF2": 0.24, "RPBE": 0.13}], "agreement": {"margin": 0.03, "all methods but RPBE": {"on_each_member's_sign": {"agree": 2, "disagree": 0}, "on_each_pair's_order": {"agree": 1, "disagree": 0}}, "all methods": {"on_each_member's_sign": {"agree": 1, "disagree": 1}, "on_each_pair's_order": {"agree": 1, "disagree": 0}}, "HSE06-D3(BJ) against r²SCAN+rVV10": {"on_each_member's_sign": {"agree": 2, "disagree": 0}, "on_each_pair's_order": {"agree": 1, "disagree": 0}, "mean_difference": 0.135, "mean_absolute_difference_as_percent_of_the_mean_size": 87.1, "mean_absolute_difference_in_changes_between_members_as_percent_of_their_mean_size": 42.9}, "rev-vdW-DF2 against r²SCAN+rVV10": {"on_each_member's_sign": {"agree": 2, "disagree": 0}, "on_each_pair's_order": {"agree": 1, "disagree": 0}, "mean_difference": 0.005, "mean_absolute_difference_as_percent_of_the_mean_size": 16.1, "mean_absolute_difference_in_changes_between_members_as_percent_of_their_mean_size": 23.8}, "RPBE against r²SCAN+rVV10": {"on_each_member's_sign": {"agree": 1, "disagree": 1}, "on_each_pair's_order": {"agree": 1, "disagree": 0}, "mean_difference": -0.125, "mean_absolute_difference_as_percent_of_the_mean_size": 80.6, "mean_absolute_difference_in_changes_between_members_as_percent_of_their_mean_size": 4.8}}}]}